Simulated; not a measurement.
{"formula": "YZnPO", "space_group": "R-3m", "property": "point defect", "of": {"defect": "Li on Zn's site"}, "method": {"name": "r²SCAN supercell at one k-point, searched from several starting structures in PBEsol, corrected for its size, and set against HSE06's band edges", "program": "VASP 6.6.1, with our DFT code for the band edges and the permittivity, and pydefect 0.10.1 for the correction", "known_error": "Twenty-four acceptors' levels were 0.26 eV from measured ones on average, and mostly too deep; formation energies were 0.5 eV off for Schottky and Frenkel pairs, nearly all in halides, and a like calculation of neutral oxygen vacancies was 0.8 eV off."}, "notes": ["Charges from +1 to −1 were calculated, in a supercell of 56 atoms whose images lie 10.3 Å apart. There, at one mean-value k-point, away from Γ, VASP relaxed eight defect structures with PBEsol, and then, with r²SCAN, the best at each charge that the defect held. A relaxation stops, often at its first step in the second functional, once it is predicted to gain under 4 meV more in the first or 8 meV in the second, and that gain is counted. One that runs out of steps may have up to 50 meV left. The size correction (after Kumagai and Oba) uses a static permittivity of 16 to 21 by axis.", "Only the nearest neighbours are listed, so longer bonds may be left out.", "The remaining notes are on the crystal's structure and ground state.", "The gap in r²SCAN is typically 20 to 30% too narrow, by our tests."], "caution": "The crystal's structure or ground state is in some doubt; see the notes after the results.", "values": {"host_band_gap_eV": 2.04, "stable_charges": [0, -1], "transition_levels": [{"charges": "0/-1", "above_valence_band_eV": 0.02, "below_conduction_band_eV": 2.02, "kind": "shallow acceptor"}], "formation_energy_with_fermi_level_at_valence_band_top_eV": {"0": 0.72, "-1": 0.75}, "formation_energy_with_fermi_level_in_mid_gap_eV": -0.27, "growth_for_these_energies": {"favours_the_defect": "most", "chemical_potentials_from_elements_at_0_K_eV": {"Li": -1.2, "Zn": -0.42}, "in_equilibrium_with": ["solid Y₂O₃ from the Materials Project", "solid YP from the Materials Project", "solid Li₃PO₄ from the Materials Project", "solid LiZnP from the Materials Project"]}}, "structure": {"cell": {"a": 3.875, "c": 30.299}, "sites": [["Y", "6c", 0, 0, 0.1203], ["Zn", "6c", 0, 0, 0.3037], ["P", "6c", 0, 0, 0.3877], ["O", "6c", 0, 0, 0.1945]], "relaxed_in": "r²SCAN", "starting_structure": "a calculated one from the Materials Project"}, "ground_state": {"method": "r²SCAN", "program": "our DFT code", "energy_above_hull_meV_per_atom": 0, "magnetic_order": "none"}, "notes_on_the_results": {"notes": ["Aligned by the mean electrostatic potential, HSE06's valence-band top lies 0.29 eV below r²SCAN's, and its conduction-band bottom 0.18 eV above r²SCAN's, whose gap is 1.57 eV with the supercell's settings. Unless it is said below, a deep level stays put while those edges move, so its depth changes by that edge's shift.", "The level (0/−1) is shallow: no deeper state of its hole was found by a search that began in PBEsol, and a hydrogen-like model with a calculated band mass of 0.53 free-electron masses binds it by roughly 0.023 eV.", "At a charge of −1, it has 4 P at 2.39 to 2.54 Å and 3 Zn at 2.77 Å, where Zn had 4 P at 2.36 to 2.54 Å and 3 Zn at 2.87 Å.", "O₂ is taken as no richer than at 1000 K and 1 bar, and all else is at 0 K. With the Fermi level less than 1.30 eV below the conduction-band bottom its energy is below zero, so it would form until it had pushed the Fermi level back.", "The remaining notes are on the crystal's structure and ground state.", "Learned potentials relaxed some other structures of this formula and put them higher, and DFT didn't calculate them, so one may still be lower."]}, "run_times": {"this_property": ["Our DFT code, r²SCAN single point (8 atoms, 100 k-points): 6 s on 4 vCPUs (AMD EPYC).", "Our DFT code, HSE06 single point with band energies (8 atoms, 100 k-points, bands at 2 k-points): 32 s on 16 vCPUs (AMD EPYC).", "Our DFT code, r²SCAN single point with band energies (8 atoms, 169 k-points, bands at 4 k-points): 7 s on 4 vCPUs (AMD EPYC).", "Our DFT code, r²SCAN DFPT Γ-point phonons, permittivity and Born charges with their ground state (8 atoms, 121 k-points, further k-points of its own for the field's response): 25 s on 16 vCPUs (AMD EPYC).", "pydefect, finite-size charge corrections, 7 runs: 2 to 3 s each on 4 vCPUs (AMD EPYC), summing to 20 s.", "Its runs, timed or not, include those on the perfect crystal, and any on an element, but not those behind its hull of competing phases."]}}